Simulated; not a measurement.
{"formula": "CaYPt4Si4", "space_group": "P4mm", "property": "orbital make-up of the electronic states", "method": {"name": "r²SCAN, with Löwdin's projections of the states", "program": "our DFT code", "known_error": "In our tests on 61 crystals, our DFT code and VASP agreed within 0.05 eV on a centre and 1 point on a share nine times in ten, but another choice of orbitals often changes a share by 10 to 60% of itself, and typically moves a centre by 0.1 eV, or by 0.3 for an early metal's d and 0.7 for a metal's p."}, "notes": ["Our DFT code projects the states on free atoms' orbitals, made orthogonal by Löwdin's method, and our own script averages over energy, so counts and shares are approximate.", "A shell's centre is the mean energy of the middle 80% of its filled states, over all its element's atoms, and its marks are the means around their 10% and 90% points. Its count includes its share of the bonds, so a formally empty shell has one too.", "Energies are from the Fermi level, and states are counted down to −12 eV, or −17 for Y 4d and Si 3p. A shell may have gaps between its marks, so its centre is a mean and needn't be a level. Weight in a distant band can pull a mark far out, and the centre too.", "Densities of states are of both spins, and are converged to about 5%, except beside narrow peaks and in dips. Those at the Fermi level are averaged over about 0.1 eV, so beside a steep edge they take in its tail.", "The rest of the states lies in shells that aren't named, such as most elements' outer s, or in no orbital, as between the atoms. Most metals' empty p shells aren't projected on, so their neighbours' counts and shares take in part of that weight.", "The empty d shell of Ca is projected on for the shares, and not for the counts.", "The d shells of Ca and Y are wide enough to take in part of the neighbours' states, so their weight in the filled states and at the Fermi level can be too high.", "These states are calculated without spin–orbit coupling, which would split Pt 5d."], "values": {"filled_shells": {"Y 4d": {"electrons_per_atom": 2.2, "centre_eV": -2.98, "lower_mark_eV": -8.4, "upper_mark_eV": -0.4}, "Pt 5d": {"electrons_per_atom": 9.0, "centre_eV": -4.54, "lower_mark_eV": -6.7, "upper_mark_eV": -2.3}, "Si 3p": {"electrons_per_atom": 3.0, "centre_eV": -4.27, "lower_mark_eV": -7.5, "upper_mark_eV": -0.8}}, "states_at_the_fermi_level_per_eV_per_atom": 0.41, "mean_states_per_eV_per_atom_in_ranges_from_the_fermi_level": {"−1.5 to 0 eV": 0.43, "−0.3 to 0 eV": 0.45, "0 to 0.3 eV": 0.41, "0 to 1.5 eV": 0.34}, "shares_at_the_fermi_level_percent": {"Si 3p": 35, "Pt 5d": 30, "Y 4d": 13, "Ca 3d": 9, "the rest": 13}, "states_at_the_fermi_level_per_eV_per_atom_of_its_element": {"Ca 3d": 0.39, "Y 4d": 0.55, "Pt 5d": 0.31, "Si 3p": 0.36}}, "structure": {"cell": {"a": 4.181, "c": 9.881}, "sites": [["Ca", "1a", 0, 0, 0], ["Y", "1b", 0.5, 0.5, 0.4903], ["Pt", "1a", 0, 0, 0.3749], ["Pt", "1b", 0.5, 0.5, 0.1241], ["Pt", "2c", 0.5, 0, 0.7456], ["Si", "1a", 0, 0, 0.6157], ["Si", "1b", 0.5, 0.5, 0.8793], ["Si", "2c", 0.5, 0, 0.2481]], "relaxed_in": "r²SCAN", "starting_structure": "a calculated one, made by putting other elements into a structure from the Materials Project or the Crystallography Open Database and relaxing it with the learned potential PET-OMat"}, "ground_state": {"method": "r²SCAN", "program": "our DFT code", "energy_above_hull_meV_per_atom": 0, "magnetic_order": "none"}, "notes_on_the_results": {"notes": ["Within 1.5 eV of the Fermi level the density of states, per eV and atom and averaged over about 0.1 eV, is highest (0.51) at −1.00 eV. Within 1.5 eV of the Fermi level it is lowest (0.23) at the upper end of that range."]}, "run_times": {"this_property": ["Our DFT code, r²SCAN single point with density of states, 2 runs (10 atoms, 324 k-points, 1,792-point k-mesh for the density of states): 22 s each on 16 vCPUs (AMD EPYC).", "Of these, the runs added for the analysis of the shells (methods run: r²SCAN) used 5.9 vCPU-minutes.", "Of these, the runs added for the analysis of the Fermi level (methods run: r²SCAN) used 5.9 vCPU-minutes.", "A calculation may also rest on runs that weren't added for it."]}}